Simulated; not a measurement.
{"formula": "Y2W4Ni3C3", "space_group": "C2/c", "property": "electric field gradients and quadrupole couplings", "method": {"name": "r²SCAN", "program": "our DFT code", "known_error": "In our tests on 74 crystals, none a known magnet or with a U, 83 quadrupole couplings lay typically 10% from the measured ones, but small ones can be far off, and in four salts with nearly degenerate d orbitals Fe's Mössbauer splittings were mostly 1.6 to 3 times too large."}, "notes": ["The gradients are for atoms at rest. Vzz is the tensor's principal value of largest size. A coupling is the size of eQVzz/h, for the isotope's tabulated quadrupole moment Q (Stone, IAEA, INDC(NDS)-0833, 2021). A site's number counts its element's sites in the structure's order.", "Spin–orbit coupling is left out, which can move the gradients at and beside W. In our tests it moved some heavy elements' by next to nothing, and Bi's in Bi₂Se₃ by over half.", "We haven't compared a gradient at W1 and W2 with measurement, so the known error doesn't cover it.", "The gradients are those of the magnetic state, whose order, uneven filling of the orbitals or slight distortion can give a site a gradient or an asymmetry that the structure's symmetry forbids. Where it makes a site's atoms differ, the largest is given. An NQR line leaves out the hyperfine field of that order, which would split it."], "caution": "Some of these results are doubtful; see the notes after them.", "values": {"sites": {"Y": {"Vzz_1e21_V_per_m2": 9.71, "asymmetry": 0.29}, "W1": {"Vzz_1e21_V_per_m2": 8.18, "asymmetry": 0.98}, "W2": {"Vzz_1e21_V_per_m2": -8.04, "asymmetry": 0.76}, "Ni1": {"Vzz_1e21_V_per_m2": -3.66, "asymmetry": 0.33, "Vzz_axis": "at 40° to its shortest bond (to W)", "isotope": "61Ni", "quadrupole_coupling_size_MHz": 14.3, "highest_NQR_line_MHz": 7.29}, "Ni2": {"Vzz_1e21_V_per_m2": -3.46, "asymmetry": 0.55, "Vzz_axis": "at 39° to its shortest bond (to W)", "isotope": "61Ni", "quadrupole_coupling_size_MHz": 13.6, "highest_NQR_line_MHz": 7.11}, "C1": {"Vzz_1e21_V_per_m2": 1.08, "asymmetry": 0.42}, "C2": {"Vzz_1e21_V_per_m2": -1.02, "asymmetry": 0.11}}}, "structure": {"cell": {"a": 9.312, "b": 5.362, "c": 13.488, "beta": 103.54}, "sites": [["Y", "8f", 0.0384, 0.0825, 0.8717], ["W", "8f", 0.1102, 0.4015, 0.0844], ["W", "8f", 0.2294, 0.4218, 0.4157], ["Ni", "4e", 0, 0.4183, 0.25], ["Ni", "8f", 0.2489, 0.1628, 0.2528], ["C", "4c", 0.25, 0.25, 0], ["C", "8f", 0.0862, 0.2585, 0.4999]], "relaxed_in": "r²SCAN", "starting_structure": "a calculated one from the Open Quantum Materials Database"}, "ground_state": {"method": "r²SCAN", "program": "our DFT code", "energy_above_hull_meV_per_atom": 88, "magnetic_order": "ferromagnetic", "kind_of_order_is_decided_in_this_method": false}, "notes_on_the_results": {"notes": ["By Löwdin's projections, Ni1's d orbitals hold 8.74 electrons, and dxy + dx²−y² − (dxz + dyz)/2 − dz² is −0.02, with z along the axis of Vzz; Ni2's d orbitals hold 8.75 electrons, and dxy + dx²−y² − (dxz + dyz)/2 − dz² is −0.01, with z along the axis of Vzz. These counts move charge from anions to cations, so they compare only between sites with like neighbours, and to about 0.03 electron. A positive imbalance makes Vzz more positive, but uneven p orbitals, which aren't counted, often outweigh it.", "The gradient at Ni1 and Ni2 is less sure than the known error says. In our repeats of gradients over 0.3 × 10²¹ V/m² that passed our other checks, our DFT code's and VASP's sizes differed by over a quarter at 17 of 48 sites of Ni and 12 of 44 of Ir, against 4% of all others.", "At Y, W1, W2, C1 and C2, a coarser mesh of k-points may change the gradient by up to a quarter, or by 0.04 × 10²¹ V/m² where it is small.", "Where the asymmetry is near 1, Vzz's sign and axis say little.", "The remaining notes are on the crystal's structure and ground state.", "The magnetic order is undecided, since the lowest states are too close to rank with confidence. DFT often gives a metal weak moments that the real one lacks, so this one's may not be real."]}, "run_times": {"this_property": ["Our DFT code, r²SCAN single point with electric field gradients, 2 runs (24 atoms, spin-polarised): 1.8 min (288 k-points) and 5.1 min (576 k-points) on 16 vCPUs.", "Our DFT code, r²SCAN single point (24 atoms, 300 k-points, spin-polarised): 1.8 min on 16 vCPUs (AMD EPYC).", "Together these used 2.3 vCPU-hours."]}}